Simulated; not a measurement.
{"what": "The passage of one Mg atom through monolayer 1H-TaS₂ with one Ta vacancy.", "series": ["Metals through monolayer 1H-TaS₂ with one Ta vacancy (the metal changes)", "Mg through openings in monolayer 1H-TaS₂ (the opening changes)", "Mg through sheets with one metal vacancy (the sheet changes)"], "method": "Plane-wave PAW DFT in our DFT code, with a smooth cutoff about 330 eV, Gaussian smearing of 0.1 eV, a dipole correction and a search for lower electronic states at each minimum and top. Structures, and every value that names no other method, are from rev-vdW-DF2 on a shifted 2×2 k-mesh, at its own lattice constant. The values of r²SCAN+rVV10, RPBE are single points at those structures, and not their own minima or saddles. RPBE has no dispersion. In our tests r²SCAN+rVV10 made cells of this sheet magnetic with no guest, which is probably false and makes that method's values noisy. Each value under energies includes the change that rev-vdW-DF2 gave on a shifted 4×4 k-mesh. The periodic cell is neutral, with one guest, and the sheet free-standing, with no substrate, metal film or field. Energies are static, with no zero-point or thermal terms, and with collinear spin and no spin–orbit coupling.", "search": "The learned potential PET-MAD-S 1.6 proposed the structures: it dropped the atom on up to ten spots of each face (or of one, where they're alike) and put it at 16 random places in the sheet, all within 2.5 Å of the defect's middle, and relaxed 1 way through, of which 1 had its minima relaxed in DFT. The minima and tops given here were then relaxed in rev-vdW-DF2, with every atom free and the cell fixed, the tops by a climbing elastic band. The atom was also dropped into the widest channel, and straight over the potential's best landing, in rev-vdW-DF2 itself. The path is the lowest over all those hops, which may be joined through copies by symmetry. Hops that looked far lower than the highest weren't climbed. No path was tried on which the atom stays behind in place of one of the sheet's, so a lower route may exist.", "lab_check": "The barriers are unchecked, as we found no measured one for a metal's passage through a known opening. Against related measurements, mostly on supported sheets or bulk crystals, r²SCAN+rVV10 missed two of our marks. Taking a top under the free atom's energy plus 0.3 eV as passable, it gave 4 of 5 reported outcomes (3 of them inferred with DFT's help), but not the only one that was blocked, Au at bilayer silica. For K on graphene it gave a binding 46% (0.46 eV) stronger, and a height just over 7% lower, than those on graphite, against marks of 25% and 7%. It met our marks on 6 bond lengths in graphene's holes (1.2% off on average; 4 are EXAFS fits of N-doped carbon powders) and on adatoms' sites and magnetism (5 of 6 right, but not Co's site).", "known_errors": "The search can miss a lower path or minimum. A second one, with other random starts and twice the effort, moved 5 of 58 random cases' barriers by over 0.1 eV: one down by 0.4 eV (53%), and four up by 8 to 14%. Another learned potential led DFT to a barrier over 0.1 eV lower in 2 of 27 (by 4 to 5%), and to such a deeper minimum in 1 of 28 (by 7% of its binding). Cells about twice as large moved 10 barriers by 0.05 eV on average (1.5% of their mean, but 45% of the smallest), and their binding energies by up to 7%, though the cases that depend most on the k-mesh weren't among them. In 4 cases VASP, on the same structures, differed by up to 0.02 eV in the barrier (at most 8%) and up to 0.13 eV in the binding energy (29% of that one).", "definitions": "A minimum counts if the guest has pulled none of the sheet's atoms from its place and lies within 3.3 Å of the defect's axis, or else only where no other was found. A landing is the lowest such one that an atom dropped from that side relaxed into, which can lie within the sheet, or at which the proposed paths stopped at over 2.1 Å from the middle on that side, if the way from there has the same top. A barrier is the path's top over that landing, so it leaves out the energy to get away again afterwards. The binding energy is the free atom's and the empty sheet's, less that of the deepest minimum that counts, which needn't lie on the path. A height is over the sheet's middle plane, as that lies about the atom. The solid metal is hcp Mg.", "empty_sheet": {"cell": "S32Ta15", "unstrained_lattice_constant_A": 3.325, "faces_are_alike": true, "widest_straight_channel_radius_to_the_nuclei_A": 1.86, "cell_moment_muB": {"rev-vdW-DF2": 0.0, "r²SCAN+rVV10": 0.96, "RPBE": 0.0}, "work_function_of_the_upper_face_eV": 5.86, "about": "This is the lowest form that was found from starts near the plain cut. One whose atoms have hopped to other sites could be lower.", "largest_move_as_the_opening_relaxed_A": 0.86}, "free_atom_moment_muB": {"rev-vdW-DF2": 0.0, "r²SCAN+rVV10": 0.0, "RPBE": 0.0}, "outcome": "From above the atom relaxes as far as it does from below, so no barrier was found on the way in. What holds it back is the depth of its minimum. Another drop stopped further out, at a height of 2.4 Å and 1.6 eV higher in rev-vdW-DF2, and the hop in from there wasn't climbed. In rev-vdW-DF2 the opening holds the atom 2.3 eV more tightly than the perfect sheet does, so getting away costs more than passing.", "energies": {"barrier_from_above_eV": {"rev-vdW-DF2": 0.0}, "binding_energy_eV": {"rev-vdW-DF2": 4.8, "r²SCAN+rVV10": 5.55, "RPBE": 4.62}, "deepest_minimum_over_the_solid_metal_eV": {"rev-vdW-DF2": -3.43}, "deepest_minimum_over_an_adatom_on_the_perfect_sheet_eV": {"rev-vdW-DF2": -2.3, "r²SCAN+rVV10": -2.88, "RPBE": -2.57}}, "agreement": {"binding_energy": "The 3 functionals span 0.93 eV (19% of rev-vdW-DF2's value), and agree on the sign."}, "landing_from_above": {"height_A": -0.0, "nearest_neighbours_A": {"S": [2.59, 2.59, 2.6, 2.6, 2.6, 2.6], "Ta": [3.3, 3.3, 3.31, 3.31, 3.32, 3.32]}, "guest_hirshfeld_moment_muB": 0.0, "guest_bader_charge_e": 1.64, "sheet_bonds_opened": ["S–S from 2.12 to 3.26 Å", "S–S from 2.13 to 3.25 Å"], "largest_move_of_a_sheet_atom_A": 0.95, "cell_moment_muB": {"rev-vdW-DF2": 0.0, "r²SCAN+rVV10": 1.06, "RPBE": 0.0}, "work_function_of_the_upper_face_eV": 6.14}, "structures": {"about": "Cartesian positions in Å, from rev-vdW-DF2, of the guest and of 24 of the sheet's atoms about its way.", "cell": [[13.302, 0.0, 0.0], [-6.651, 11.52, 0.0], [0.0, 0.0, 17.0]], "empty": ["S 1.64 -0.95 1.35", "S 1.39 -0.86 -0.76", "Ta -1.85 3.03 -0.14", "S -0.05 1.65 0.78", "S 0.00 1.89 -1.33", "S -1.63 4.79 1.53", "Ta 1.71 -3.12 0.14", "S 3.33 -3.81 -1.53", "Ta 3.54 0.04 0.10", "S 4.96 -0.98 -1.55", "Ta 1.81 3.04 -0.10", "S 3.31 1.97 1.58", "S 3.36 1.88 -1.58", "S 1.63 4.79 1.55", "S -4.95 -0.94 1.52", "S -3.30 -3.82 -1.52", "Ta -3.27 -0.07 -0.10", "S -1.78 -1.04 1.64", "S -1.80 -1.02 -1.65", "S -3.28 1.90 1.48", "S -3.36 1.91 -1.67", "Ta -1.69 -2.81 0.10", "S -0.03 -3.86 1.66", "S 0.01 -3.79 -1.48"], "landing_from_above": ["Mg 0.00 0.00 0.00", "S 1.75 -1.01 1.63", "S 1.75 -1.01 -1.63", "Ta -1.59 2.90 0.00", "S 0.00 2.02 1.63", "S 0.00 2.02 -1.63", "S -1.68 4.82 1.57", "Ta 1.71 -2.83 0.00", "S 3.33 -3.86 -1.57", "Ta 3.31 -0.07 0.00", "S 5.01 -0.95 -1.57", "Ta 1.60 2.90 0.00", "S 3.30 1.90 1.53", "S 3.30 1.90 -1.53", "S 1.69 4.82 1.58", "S -5.02 -0.95 1.57", "S -3.33 -3.87 -1.57", "Ta -3.30 -0.08 0.00", "S -1.75 -1.01 1.63", "S -1.75 -1.01 -1.63", "S -3.31 1.91 1.52", "S -3.31 1.91 -1.52", "Ta -1.71 -2.84 0.00", "S 0.00 -3.81 1.53", "S 0.00 -3.81 -1.53"]}, "run_times": ["relaxation with rev-vdW-DF2 in our DFT code (3 atoms): 9 s on 8 vCPUs (AMD EPYC).", "starting structures, relaxed by the learned potential PET-MAD-S 1.6 (47 atoms): 48 s on 4 vCPUs (AMD EPYC).", "rev-vdW-DF2 relaxations in our DFT code, with searches for lower electronic states, 27 runs (47 to 48 atoms): 83 to 396 s each on 16 vCPUs (AMD EPYC, Intel Xeon).", "a search for resting places and paths, by the learned potential PET-MAD-S 1.6 (48 atoms): 83 s on 8 vCPUs (Intel Xeon).", "single points in our DFT code, with searches for lower electronic states, by rev-vdW-DF2, r²SCAN+rVV10, RPBE, 3 runs (1 to 48 atoms): 27 to 884 s each on 16 vCPUs (AMD EPYC).", "rev-vdW-DF2 relaxation of the solid metal in our DFT code (2 atoms): 11 s on 8 vCPUs (Intel Xeon)."]}